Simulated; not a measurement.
{"material": "amorphous SiO₂/largely crystalline HfO₂ with an oxide layer of Sr, at 10.9×10¹⁴ cations/cm²", "family": "thinner and thicker dipole layers between amorphous silica and largely crystalline hafnia", "design": {"dopant": "Sr", "codopant": null, "share": 50, "cations": 12}, "added_cations_1e14_per_cm2": {"Sr": 10.88}, "method": "Learned potentials made this structure. NEP89 quenched the two films, and PET-MAD relaxed them, and then, with every mass set to 25 u, melted the middle of the stack at 5000 K, held it at 3200 K for 4.5 ps, cooled it to 1400 K in 9 ps and then to 100 K, and relaxed it. r²SCAN at 500 eV (PAW, Γ point, dipole correction) then relaxed it for up to 12 steps, towards 0.12 eV/Å. Atoms tagged 0 stayed where the potentials put them, and those tagged 2 moved as one body. The undoped stacks' and crystalline oxides' values were calculated beforehand in the DFT code, with the same PAW files. A threshold shift is the vacuum step of a blank, which is the same stack with a layer of HfO₂, less this stack's. The blank's layer has as many cations as this one. What HSE06 adds to the blank is taken from a blank with eight. No cell was tested for whether bonds still join the silica to the hafnia.", "check_against_measurements": "At this dose the method failed its check. With La, Al and Y, mean shifts from the blank were 0.37 V off, where predicting no shift gives 0.29, though the three came out in the measured order. From the stack with no layer, which wasn't the check's zero, they were 0.20 V off. The measured values were interpolated or scaled from other doses, and the other elements and quantities are unchecked at this one. Measured with Sr alone, in other stacks: the most negative of five caps of unknown dose (Kirsch et al., Applied Physics Letters, 2008), whose shifts were 0.25 to 0.6 V in size (Sivasubramani et al., VLSI Symposium 2007).", "limits": "There is no silicon channel, gate metal or fixed charge, and the layer was put at the interface by hand. The potentials have no explicit long-range electrostatics. PET-MAD's energies favour large dipoles more than r²SCAN's do, so it probably exaggerates differences between layers. The slab's free faces can set its gap. The melt's height is fixed by an assumed volume for each oxide, which the added thickness mostly repeats.", "note": "This is one small glass. Its step scatters from glass to glass by 0.6 to 1.2 V, depending on the layer, so only the mean of many is a prediction. A state's shares are as the DFT code divides it among the atoms, and another division would give other shares.", "zero_of_the_shifts": "The blank only adds HfO₂ to HfO₂, which should shift nothing, yet its vacuum step lies 0.41 ± 0.05 V from that of the stack with no layer, for an unknown cause. So the zero of these shifts is unsure by about that much, and those from the blank were mostly more negative than the measured ones.", "threshold_shift_of_all_cells_V": {"mean": -1.608, "standard_error": 0.092, "cells": 128, "mean_from_the_stack_with_no_layer": -1.198}, "r2SCAN": {"vacuum_step_hafnia_less_silica_eV": -0.962, "slab_gap_eV": 3.294, "highest_filled_state_shares": {"Si": 0.0, "O": 0.9, "Hf": 0.0, "Sr": 0.09}, "lowest_empty_state_shares": {"Si": 0.0, "O": 0.39, "Hf": 0.61, "Sr": 0.0}, "threshold_shift_V": -1.009, "largest_force_left_eV_per_angstrom": 0.084, "dopants": {"Sr": {"effective_coordination_number": 5.4, "oxygen_bond_angstrom": 2.531, "share_of_its_oxygens_on_Si": 0.5, "share_of_its_oxygens_on_Hf": 0.47}}, "Si_O_Si_bridges": 42, "oxygens_on_one_Si": 12, "O_O_bonds": 0}, "structure_from_the_learned_potentials": {"cell_angstrom": [10.5, 10.5, 30.0], "elements": "Si O Si O O Si Si O Si O O O O Si O Si O O O O Si O Si O O Si Si Si O O O O Si O O Si O O O Si O O O Si O Si O O O O O O O Si Si O O O O O O O Si Si Si O Si O O Si O O O Hf O O O Hf Hf O Hf O O O O O O O O O O Hf O O O Hf O O O Hf O O O O O Hf O O O Hf O Hf O Hf Hf O Hf O O O O O Hf Hf O Hf Hf O O O Hf O Hf Hf O O Hf O O O Hf O Hf Hf Sr O Sr Sr Sr O O Sr Sr O O O O O O Sr Sr O O Sr Sr O Sr Sr", "tags": "000011000110111111111010000111101010110101001101010011001110000000001100122111212212122122211111112122112221221221221211122211112212211221222111111111111111111111111111", "positions_angstrom": [[4.75, 7.036, 8.472], [2.42, 5.132, 5.726], [0.911, 1.338, 5.991], [9.968, 1.146, 5.222], [8.271, 0.662, 11.895], [7.162, 5.514, 9.083], [4.015, 5.354, 6.104], [6.361, 6.863, 8.682], [9.177, 10.267, 5.655], [10.008, 7.733, 9.334], [3.36, 0.792, 13.576], [8.077, 5.046, 7.825], [1.942, 3.825, 12.955], [2.442, 0.272, 12.354], [5.069, 3.286, 11.781], [0.291, 10.213, 14.379], [1.102, 3.973, 10.392], [8.07, 8.96, 10.427], [4.81, 1.786, 9.593], [1.952, 8.778, 9.472], [2.05, 4.661, 9.251], [4.184, 5.686, 7.713], [2.935, 8.278, 10.701], [8.884, 2.545, 7.937], [4.571, 6.675, 5.316], [6.017, 2.934, 6.079], [1.333, 4.062, 6.32], [8.248, 0.058, 10.371], [2.399, 7.213, 11.745], [10.088, 2.749, 12.074], [3.29, 9.721, 11.42], [9.097, 10.41, 7.295], [1.198, 3.058, 11.76], [2.568, 8.235, 5.335], [3.56, 4.299, 9.853], [8.727, 3.839, 6.964], [9.662, 5.4, 14.388], [7.048, 0.752, 9.532], [7.56, 3.459, 5.874], [8.947, 7.56, 10.539], [10.188, 4.301, 6.326], [6.202, 4.325, 9.658], [1.618, 2.688, 5.485], [0.97, 7.788, 8.688], [1.641, 6.234, 8.933], [9.024, 1.796, 12.832], [4.386, 8.223, 7.412], [9.776, 1.013, 14.088], [6.209, 0.022, 7.331], [9.629, 0.628, 9.698], [0.701, 8.116, 7.153], [10.209, 9.089, 5.135], [9.49, 7.276, 11.979], [5.685, 7.582, 14.264], [6.171, 10.5, 5.701], [0.667, 1.459, 7.591], [8.126, 6.124, 10.241], [6.499, 7.294, 15.692], [4.193, 7.504, 9.922], [5.818, 1.536, 5.24], [7.659, 10.104, 5.125], [1.819, 3.884, 7.841], [4.148, 8.184, 5.789], [5.887, 1.155, 8.44], [1.2, 8.951, 5.849], [4.926, 4.071, 5.686], [9.696, 1.158, 8.181], [5.078, 9.391, 5.2], [7.849, 2.655, 13.482], [4.907, 3.36, 10.196], [1.77, 10.483, 5.861], [5.759, 2.565, 7.65], [6.74, 7.704, 21.194], [4.267, 2.493, 24.451], [0.266, 9.497, 22.862], [1.28, 2.08, 19.049], [6.509, 2.21, 18.942], [5.396, 9.495, 20.672], [6.933, 7.743, 23.348], [6.568, 6.186, 18.982], [4.269, 5.992, 24.45], [3.124, 0.744, 24.872], [6.986, 9.481, 19.269], [5.566, 7.742, 24.82], [1.145, 6.494, 19.015], [0.269, 5.995, 22.862], [5.517, 9.496, 22.864], [3.631, 3.8, 16.522], [0.314, 4.243, 24.817], [8.043, 2.493, 23.059], [8.045, 5.994, 23.057], [2.928, 0.784, 19.224], [1.568, 9.576, 19.176], [8.871, 5.68, 19.926], [6.272, 4.239, 21.017], [7.993, 7.619, 19.401], [8.791, 7.941, 17.644], [8.827, 2.759, 19.96], [8.373, 4.244, 24.87], [5.383, 6.146, 20.668], [5.514, 2.495, 22.864], [3.125, 7.744, 24.872], [3.885, 5.901, 19.33], [5.914, 1.531, 15.789], [0.264, 2.492, 22.86], [9.518, 2.492, 24.447], [3.122, 4.244, 24.875], [3.53, 1.045, 17.341], [5.564, 4.242, 24.82], [9.521, 9.492, 24.45], [6.74, 0.772, 21.189], [9.518, 5.992, 24.447], [0.317, 0.744, 24.819], [7.723, 4.21, 18.924], [1.682, 4.244, 23.346], [2.795, 9.494, 23.06], [5.027, 2.553, 17.241], [5.517, 5.993, 22.863], [4.204, 0.705, 20.889], [9.574, 8.044, 20.565], [0.998, 4.247, 20.998], [8.375, 0.745, 24.875], [4.269, 9.494, 24.449], [6.932, 0.744, 23.349], [9.069, 4.141, 17.581], [0.435, 9.507, 20.823], [0.158, 6.158, 20.677], [8.623, 0.647, 17.454], [2.792, 2.494, 23.062], [2.796, 5.992, 23.06], [5.423, 2.336, 20.726], [5.565, 0.745, 24.822], [1.681, 0.743, 23.345], [2.869, 7.756, 19.285], [4.137, 9.484, 19.079], [8.044, 9.494, 23.066], [1.683, 7.744, 23.346], [4.241, 7.818, 20.943], [8.374, 7.741, 24.874], [0.316, 7.745, 24.818], [6.931, 4.244, 23.346], [1.544, 7.737, 21.242], [8.011, 0.813, 19.278], [0.172, 2.331, 20.653], [4.014, 5.522, 12.49], [9.964, 8.917, 14.858], [3.731, 9.623, 15.7], [0.492, 8.81, 17.163], [2.188, 4.278, 18.573], [6.421, 4.106, 17.222], [2.882, 7.816, 17.303], [8.157, 5.149, 12.624], [0.676, 6.973, 13.48], [4.007, 2.728, 19.332], [1.31, 0.13, 15.555], [4.111, 7.186, 14.566], [5.833, 9.229, 14.147], [6.205, 6.557, 13.116], [1.144, 9.936, 12.991], [2.255, 2.441, 15.03], [8.482, 6.014, 16.194], [1.853, 1.558, 11.524], [1.507, 0.772, 21.276], [8.247, 2.559, 15.948], [4.728, 6.061, 16.837], [9.597, 0.419, 20.426], [7.606, 9.478, 15.963], [5.748, 1.192, 13.161]]}, "structure_after_r2SCAN": {"cell_angstrom": [10.5, 10.5, 30.0], "elements": "Si O Si O O Si Si O Si O O O O Si O Si O O O O Si O Si O O Si Si Si O O O O Si O O Si O O O Si O O O Si O Si O O O O O O O Si Si O O O O O O O Si Si Si O Si O O Si O O O Hf O O O Hf Hf O Hf O O O O O O O O O O Hf O O O Hf O O O Hf O O O O O Hf O O O Hf O Hf O Hf Hf O Hf O O O O O Hf Hf O Hf Hf O O O Hf O Hf Hf O O Hf O O O Hf O Hf Hf Sr O Sr Sr Sr O O Sr Sr O O O O O O Sr Sr O O Sr Sr O Sr Sr", "tags": "000011000110111111111010000111101010110101001101010011001110000000001100122111212212122122211111112122112221221221221211122211112212211221222111111111111111111111111111", "positions_angstrom": [[4.75, 7.036, 8.472], [2.42, 5.132, 5.726], [0.911, 1.338, 5.991], [9.968, 1.146, 5.222], [8.267, 0.617, 11.842], [7.16, 5.518, 9.062], [4.015, 5.354, 6.104], [6.361, 6.863, 8.682], [9.177, 10.267, 5.655], [10.021, 7.698, 9.348], [3.354, 0.896, 13.502], [8.077, 5.046, 7.825], [1.881, 3.96, 12.919], [2.482, 0.385, 12.248], [5.098, 3.454, 11.775], [0.32, 10.167, 14.209], [1.051, 4.052, 10.373], [8.078, 8.914, 10.41], [4.85, 1.826, 9.63], [1.948, 8.795, 9.453], [2.038, 4.686, 9.237], [4.184, 5.686, 7.713], [2.936, 8.326, 10.69], [8.884, 2.545, 7.937], [4.571, 6.675, 5.316], [6.017, 2.934, 6.079], [1.333, 4.062, 6.32], [8.248, 0.012, 10.338], [2.401, 7.254, 11.728], [10.183, 2.613, 12.048], [3.315, 9.786, 11.351], [9.097, 10.41, 7.295], [1.23, 3.11, 11.715], [2.568, 8.235, 5.335], [3.539, 4.317, 9.838], [8.727, 3.839, 6.964], [9.468, 5.116, 14.303], [7.043, 0.71, 9.513], [7.56, 3.459, 5.874], [8.956, 7.527, 10.546], [10.188, 4.301, 6.326], [6.199, 4.34, 9.624], [1.618, 2.688, 5.485], [0.97, 7.788, 8.688], [1.66, 6.253, 8.899], [9.037, 1.728, 12.77], [4.386, 8.223, 7.412], [9.654, 0.884, 14.054], [6.209, 0.022, 7.331], [9.629, 0.6, 9.682], [0.701, 8.116, 7.153], [10.209, 9.089, 5.135], [9.47, 7.197, 11.988], [5.703, 7.919, 14.161], [6.171, 10.5, 5.701], [0.667, 1.459, 7.591], [8.123, 6.109, 10.22], [6.325, 7.933, 15.706], [4.197, 7.527, 9.918], [5.818, 1.536, 5.24], [7.659, 10.104, 5.125], [1.819, 3.884, 7.841], [4.148, 8.184, 5.789], [5.887, 1.155, 8.44], [1.2, 8.951, 5.849], [4.926, 4.071, 5.686], [9.696, 1.158, 8.181], [5.078, 9.391, 5.2], [7.869, 2.662, 13.311], [4.897, 3.417, 10.191], [1.77, 10.483, 5.861], [5.759, 2.565, 7.65], [6.725, 8.207, 20.908], [4.227, 2.992, 24.16], [0.227, 9.996, 22.571], [1.234, 2.568, 18.734], [6.462, 2.698, 18.679], [5.39, 9.991, 20.383], [6.893, 8.242, 23.057], [6.518, 6.657, 18.696], [4.23, 6.491, 24.158], [3.084, 1.243, 24.581], [6.974, 9.988, 18.982], [5.526, 8.241, 24.529], [1.106, 6.96, 18.743], [0.229, 6.494, 22.571], [5.477, 9.995, 22.573], [3.638, 4.165, 16.208], [0.274, 4.742, 24.526], [8.003, 2.992, 22.768], [8.005, 6.493, 22.766], [2.882, 1.248, 18.953], [1.541, 10.02, 18.871], [8.794, 6.192, 19.733], [6.255, 4.722, 20.758], [7.948, 8.113, 19.097], [8.718, 8.386, 17.34], [8.822, 3.277, 19.621], [8.333, 4.742, 24.579], [5.384, 6.619, 20.417], [5.474, 2.994, 22.572], [3.085, 8.243, 24.58], [3.836, 6.314, 19.184], [5.914, 1.82, 15.591], [0.224, 2.991, 22.568], [9.479, 2.991, 24.156], [3.083, 4.743, 24.584], [3.48, 1.478, 17.054], [5.525, 4.741, 24.529], [9.482, 9.991, 24.159], [6.703, 1.278, 20.912], [9.478, 6.491, 24.156], [0.277, 1.243, 24.528], [7.716, 4.748, 18.626], [1.642, 4.743, 23.055], [2.755, 9.993, 22.769], [5.058, 2.949, 16.959], [5.478, 6.492, 22.572], [4.176, 1.179, 20.596], [9.566, 8.56, 20.196], [0.966, 4.741, 20.705], [8.336, 1.244, 24.584], [4.229, 9.993, 24.158], [6.892, 1.242, 23.058], [9.072, 4.882, 17.322], [0.402, 10.013, 20.518], [0.106, 6.646, 20.397], [8.612, 1.238, 17.216], [2.752, 2.993, 22.77], [2.756, 6.491, 22.769], [5.374, 2.829, 20.436], [5.525, 1.244, 24.53], [1.642, 1.242, 23.054], [2.876, 8.207, 19.108], [4.114, 9.944, 18.8], [8.004, 9.993, 22.775], [1.644, 8.242, 23.055], [4.242, 8.31, 20.696], [8.335, 8.24, 24.583], [0.276, 8.244, 24.527], [6.891, 4.742, 23.055], [1.514, 8.231, 20.954], [7.991, 1.335, 19.018], [0.147, 2.828, 20.353], [4.076, 5.661, 12.57], [10.115, 8.777, 14.631], [3.818, 9.876, 15.626], [0.551, 8.819, 16.968], [2.167, 4.754, 18.277], [6.435, 4.531, 16.898], [2.954, 8.106, 17.126], [8.004, 5.056, 12.491], [0.67, 6.6, 13.369], [3.961, 3.184, 19.032], [1.32, 0.13, 15.387], [4.128, 7.49, 14.348], [5.905, 9.495, 13.785], [6.38, 6.673, 13.33], [1.105, 10.138, 12.769], [2.214, 2.498, 15.036], [8.339, 6.586, 15.722], [2.037, 1.716, 11.386], [1.5, 1.269, 20.962], [8.411, 3.179, 15.673], [4.72, 6.42, 16.681], [9.565, 0.942, 20.193], [7.613, 10.065, 15.754], [5.73, 1.335, 13.014]]}, "run_times": ["melt and quench of 2 cells with the learned potential PET-MAD, 64 runs (168 atoms): 3,206 to 5,577 s each on 4 vCPUs (AMD EPYC, Intel Xeon).", "r²SCAN relaxation, 128 runs (168 atoms): 98 to 1,326 s each on 16 vCPUs (AMD EPYC, Intel Xeon).", "HSE06 single point, 4 runs (168 atoms): 426 to 1,154 s each on 16 vCPUs (AMD EPYC, Intel Xeon)."]}